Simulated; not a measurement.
{"formula": "ZrNi4Ag", "space_group": "F-43m", "property": "surface energy and work function", "of": {"face": "(1 1 1)", "terminations": ["Ag, with Ni at 0.48 Å beneath it as cut", "3 Ni, with Zr at 1.47 Å beneath it as cut"]}, "method": {"name": "r²SCAN on a slab", "program": "dft", "known_error": "In our r²SCAN tests, work functions were 0.2 eV too low on average and up to 0.7 (37 faces of 16 crystals), and five elements' mean surface energies within 21% of measurement; compounds' are untested."}, "notes": ["The slab has no spin, so any moment that Ni would take up at the face is left out.", "The surface stress is rough: in our test on one face of a metal, it went from 0.8 to 1.9 N/m with the mesh and the thickness.", "The cut breaks 30.1 Ni–Ag (2.81 Å), 15.1 Ni–Ni (2.38 Å), 15.1 Zr–Ni (2.81 Å) and 5.0 Zr–Ag (2.94 Å) bonds per nm², for the two new faces together.", "The slab's two sides differ, so its energy and stress are their means, and any pair of numbers is in the order of the terminations.", "The slab is bare and stoichiometric. A learned potential (PET-OMat) chose its cut and starting positions, from which r²SCAN relaxed it, with its middle held. A reconstruction may have been missed, and no other thickness was tried."], "caution": "The crystal's structure or ground state is in some doubt; see the notes after the results.", "values": {"mean_surface_energy_J_per_m2": 2.22, "work_function_eV": [4.81, 4.92], "mean_tensile_surface_stress_averaged_over_directions_N_per_m": 1.9, "outer_atoms_move_out_from_slab_middle_A": [{"Ag": -0.04}, {"Ni": -0.07}]}, "structure": {"cell": {"a": 6.781}, "sites": [["Zr", "4a", 0, 0, 0], ["Ni", "16e", 0.6243, 0.6243, 0.6243], ["Ag", "4c", 0.25, 0.25, 0.25]], "relaxed_in": "r²SCAN", "starting_structure": "a calculated one, made by putting other elements into a structure from the Materials Project or the Crystallography Open Database and relaxing it with the learned potential PET-OMat", "slab": {"atoms": 24, "thickness_A": 15.7, "surface_cell": {"a": 4.79, "b": 4.79, "gamma": 120.0}}}, "ground_state": {"method": "r²SCAN", "program": "dft", "energy_above_hull_meV_per_atom": 0, "magnetic_order": "none", "kind_of_order_is_decided_in_this_method": false}, "notes_on_the_results": {"notes": ["The remaining notes are on the crystal's structure and ground state.", "The magnetic order is undecided, since the lowest states are too close to rank with confidence."]}, "run_times": {"this_property": ["The learned potential PET-OMat, first guess at the structure, which DFT may not use (6 atoms): 7 s on 4 vCPUs (AMD EPYC).", "The learned potential PET-OMat, screening and relaxations of candidate slabs, 3 runs (at most 112 atoms): from 39 s (1 face) to 2.5 min (7 faces) on 16 vCPUs, summing to 3.9 min.", "r²SCAN relaxation in a fixed cell, 5 runs (cell with vacuum): from 29 s (30 atoms, 64 k-points, 4 steps) to 2.5 min (60 atoms, 36 k-points, 4 steps) on 16 vCPUs, summing to 6.7 min.", "r²SCAN single point, 6 runs: from 36 s (24 atoms, 144 k-points, cell with vacuum) to 3.6 min (60 atoms, 64 k-points, cell with vacuum) on 16 vCPUs (Intel Xeon), summing to 11 min.", "r²SCAN single point, 3 runs (6 atoms): from 71 s (2,448 k-points) to 2.2 min (2,688 k-points) on 4 vCPUs (Intel Xeon), summing to 4.8 min.", "Together these used 6.1 vCPU-hours.", "These runs were for 5 cuts of its faces together."]}}